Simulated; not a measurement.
{"title": "On bare rutile TiO₂(110), SF₄ hands one F to one Ti atom, while the rest of it bonds to an O atom", "sort": "barrier of a ligand's transfer to an oxide", "process": "A model of a step in thermal atomic layer etching. Materials and reagents are varied systematically, so this pair needn't be a known or workable etch.", "equation": "O* + SF₄ → O–SF₃* + F*", "notation": "A star marks what is bound to the surface. Each gas is the one written molecule, though some would condense or form dimers, as those of Al and Ga do strongly.", "surface": "bare rutile TiO₂(110). The reacting atom is one of the top Ti atoms, chosen for its low coordination. It starts with 5 O as neighbours. Only paths that hand the ligand to that atom were searched.", "series": [{"series": "On oxides, SF₄ hands one F to a metal atom, while the rest of it bonds to an O atom", "what_changes": "the surface", "here": "bare rutile TiO₂(110)"}, {"series": "On the (110) face of a rutile dioxide, SF₄ hands one F to a metal atom, while the rest of it bonds to an O atom", "what_changes": "the compound", "here": "TiO₂"}, {"series": "On bare rutile TiO₂(110), a reagent hands one F to one Ti atom, while the rest of it bonds to an O atom", "what_changes": "the reagent", "here": "SF₄"}, {"series": "On bare rutile TiO₂(110), MF₄ hands one F to one Ti atom, while the rest of it bonds to an O atom", "what_changes": "the central atom M", "here": "S"}], "method": {"slab": "The slab was cut from the bulk crystal, with 3 trilayers, of which the lowest is held. Its back has split water, which stands in for the crystal below. For this record DFT relaxed all but the 54 held atoms of the slab's 126 (Ti₃₆H₁₂O₇₈), in a periodic cell of 10.97 by 10.97 Å at 72° (1.15 nm²) that is 27.5 Å high.", "dft": "Plane-wave PAW DFT, with a cutoff of 570 eV (around which the plane waves fade out), the Γ point alone, Gaussian smearing of 0.02 eV and a dipole correction. Each gas is one molecule in a box, at the same cutoff. Structures were converged on r²SCAN+rVV10's own forces, to 0.03 eV/Å unless a doubt says otherwise, by our optimiser, in which a learned potential only chooses the next point. Each energy is then a single point with a search for lower electronic states, magnetic ones included. The values in HSE06-D3(BJ), rev-vdW-DF2, RPBE and ωB97M-V are such single points on r²SCAN+rVV10's structures, and not those methods' own minima or saddles. RPBE has no dispersion term, so can put a state that dispersion binds, as it does a large adsorbed molecule, far too high.", "search": "Paths were searched with the potential PET-MAD (PET-MAD-S 1.6, learned from r²SCAN without spin), with D3(BJ) added. From 32 choices of reacting atoms it relaxed 201 poses with the bonds half made, tried to climb from 23 of them to saddles, and drove the bonds from 20 other starts, and found 32 paths, repeats included. The choices were of these sorts: S goes to a bridging O that isn't bonded to that Ti atom; S goes to a bridging O of the same Ti atom. One of the lowest paths was then tried in DFT. A lower path, or another reaction altogether, may exist. Any barrier between the gas and the path's start wasn't searched for in DFT.", "zero_point_terms": "They are harmonic, from the vibrations of 14 atoms at and around the reacting bonds, with all the others held.", "warnings": "The optimiser's points go through the program's interface for dynamics, which can warn of a trajectory's energy whenever the search jumps to an unrelated structure. A real change of electronic state at a given structure shows against its single point, and is then listed as a doubt."}, "known_errors": ["This sort of step hasn't been checked against measurements on surfaces.", "A search with twice the effort and another seed led DFT to a highest saddle or a product over 0.1 eV lower in 8 of 28 repeated cases (by up to 1.19 eV), and to another sort of outcome in 3. On bare oxides alone, it found a lower one in 4 of 7. A finer k-mesh changed 14 cases' energies by 0.003 eV on average (0.4% of their mean size), and by at most 0.01.", "Molecules and crystals passed our check of the changes between like cases, against measured or tabulated enthalpies, which include the vibrations that these energies lack. r²SCAN+rVV10's mean errors, with their shares of the enthalpies' mean size, were 0.17 eV (5%) for 19 sublimations of halides, 0.10 eV (9%) for 13 gaseous dimers and adducts, 0.31 eV (33%) for 9 gas reactions that each exchange two to four F for Cl (half of it from InF₃ alone) and 0.33 eV (35%) for 4 reactions that form gaseous acetylacetonates. In the first two groups its values mostly lie above the enthalpies. On r²SCAN+rVV10's structures the four shares were 4, 8, 50 and 52% in HSE06-D3(BJ); 11, 10, 39 and 46% in rev-vdW-DF2; 43, 42, 41 and 53% in RPBE; 4, 5, 35 and 24% in ωB97M-V.", "Energies are electronic ones, extrapolated to no smearing, with no zero-point, thermal or entropy terms and no spin–orbit coupling. They hold for this slab and coverage, and the slab's size wasn't varied for this case.", "Products in which the halogen has also taken the site of one of the surface's O weren't sought, so the series leave out the few that turned up. "], "doubts": ["Some of these results are doubtful; see the notes after them."], "reacting_bonds": {"site_and_mechanism": "S goes to a bridging O that isn't bonded to that Ti atom", "bonds_to_form": ["F128–Ti98", "S127–O125"], "bonds_to_break": ["S127–F128"]}, "outcome": "No barrier was found along this path. DFT followed it downhill to the reacted state. It starts 0.30 eV below the reactants apart, with the gas's nearest atom 3.2 Å from one of the surface's. The gas can also stay whole, as the adsorbed complex, and the barrier from that is unknown.", "values": [{"quantity": "barrier from the path's start to its end", "definition": "No saddle was found, in r²SCAN+rVV10. The other methods didn't test that.", "eV": {"r²SCAN+rVV10": 0.0}}, {"quantity": "adsorption energy", "definition": "The energy of the adsorbed complex less that of the reactants apart. It's negative where the gas binds, before it reacts. Only places near the reacting sites were searched.", "eV": {"r²SCAN+rVV10": -0.89, "HSE06-D3(BJ)": -0.77, "rev-vdW-DF2": -0.69, "RPBE": 0.18, "ωB97M-V": -0.88}, "agreement": "The slab's 4 methods with dispersion agree on the sign, and span 0.20 eV, or 22% of r²SCAN+rVV10's value. RPBE, without dispersion, has the opposite sign to r²SCAN+rVV10.", "zero_point_term_to_add_eV": {"r²SCAN+rVV10": 0.03}}, {"quantity": "reaction energy", "definition": "The energy of the path's end less that of the reactants apart. It's negative where the step releases energy. The product is the minimum in which this path ends, and may not be the lowest.", "eV": {"r²SCAN+rVV10": -1.55, "HSE06-D3(BJ)": -1.53, "rev-vdW-DF2": -1.32, "RPBE": -0.53, "ωB97M-V": -1.57}, "agreement": "The slab's 4 methods with dispersion agree on the sign, and span 0.25 eV, or 16% of r²SCAN+rVV10's value. RPBE, without dispersion, has the same sign as r²SCAN+rVV10.", "zero_point_term_to_add_eV": {"r²SCAN+rVV10": 0.01}}, {"quantity": "reaction energy to the lowest product found", "definition": "The same equation's energy, to a product that DFT relaxed from a given start, which came from a separate calculation of how this gas splits on this face. No path to that product is given. This case's series take this value. Its route or site: S goes to a bridging O that isn't bonded to that Ti atom. In it Ti98 is bonded to O86, O119, O110, O118, O109 and F129; O122 is bonded to S127, Ti103 and Ti104; S127 is bonded to O122, F130, F131 and F129; F128 is bonded to Ti100. In that product the ligand is mainly on another metal atom than the reacting one.", "eV": {"r²SCAN+rVV10": -1.78, "HSE06-D3(BJ)": -1.64, "rev-vdW-DF2": -1.52, "RPBE": -0.49, "ωB97M-V": -1.77}, "agreement": "The slab's 4 methods with dispersion agree on the sign, and span 0.26 eV, or 15% of r²SCAN+rVV10's value. RPBE, without dispersion, has the same sign as r²SCAN+rVV10."}], "states": {"about": "All of these are r²SCAN+rVV10's, unless a key names another method. An atom's number is its place in the cell, and a bonded neighbour is any atom within about 1.3 times the sum of the covalent radii, which at a saddle can be a mere contact. Energies count from the surface before the step, with any arriving gas far away. A slab's gap and edges are those of the whole thin slab at its k-points, surface states and underside included, so they aren't the material's own. Where a molecule has no bound empty level, its LUMO is a state of its box. The dipole is the whole cell's, and is positive where its positive end is on top. A bond is called parted once it's over a fifth longer than at first, so its atoms can still be bonded neighbours.", "in_order": [{"state": "the surface before the step", "is": "a minimum", "bonded_neighbours_Å": {"Ti98": "O86 1.79, O110 1.94, O109 1.94, O119 1.94, O118 1.94", "O125": "Ti107 1.82, Ti106 1.82"}, "bader_charges_e": {"Ti98": 2.33, "O125": -1.04}, "gap_eV": {"r²SCAN+rVV10": 2.27, "HSE06-D3(BJ)": 3.43}, "band_edges_from_the_vacuum_eV": {"r²SCAN+rVV10": {"highest_filled": -7.53, "lowest_empty": -5.25}, "HSE06-D3(BJ)": {"highest_filled": -8.27, "lowest_empty": -4.84}}, "dipole_e_Å": -0.51}, {"state": "the arriving gas", "is": "a molecule of SF₄", "lengths_Å": {"S127–F128": 1.66}, "bonded_neighbours_Å": {"S127": "F130 1.56, F131 1.56, F129 1.66, F128 1.66", "F128": "S127 1.66"}, "bader_charges_e": {"S127": 2.69, "F128": -0.66}, "homo_lumo_gap_eV": {"r²SCAN+rVV10": 5.68, "HSE06-D3(BJ)": 7.03}}, {"state": "the adsorbed complex", "is": "a minimum off the path, the lowest that was found with the gas whole, which may lie at another site", "energy_eV": -0.89, "lengths_Å": {"S127–F128": 1.91, "F128–Ti97": 2.09, "F131–Ti98": 2.95}, "bonded_neighbours_Å": {"Ti97": "O85 1.88, O117 1.94, O114 1.95, O118 1.95, O109 1.96, F128 2.09", "Ti98": "O86 1.79, O118 1.92, O109 1.93, O119 1.94, O110 1.95", "S127": "F130 1.55, F131 1.56, F129 1.59, F128 1.91", "F128": "S127 1.91, Ti97 2.09", "F131": "S127 1.56"}, "bader_charges_e": {"Ti97": 2.38, "Ti98": 2.32, "S127": 2.7, "F128": -0.66, "F131": -0.69, "sum over the atoms from the gas": 0.02}, "gap_eV": {"r²SCAN+rVV10": 2.27, "HSE06-D3(BJ)": 3.42}, "dipole_e_Å": -0.11, "other_bonds_since_the_reactants": "Ti97–F128 formed"}, {"state": "the path's start", "is": "no minimum, but the point from which DFT's free relaxation began, as the potential's search placed it", "energy_eV": -0.3, "lengths_Å": {"F128–Ti98": 3.64, "S127–O125": 3.35, "S127–F128": 1.69}}, {"state": "the path's end", "is": "a minimum", "energy_eV": -1.55, "lengths_Å": {"F128–Ti98": 1.77, "S127–O125": 1.73, "S127–F128": 3.18}, "bonded_neighbours_Å": {"Ti98": "F128 1.77, O110 1.95, O109 1.96, O119 1.96, O118 1.97, O86 2.22", "O125": "S127 1.73, Ti106 2.03, Ti107 2.03", "S127": "F130 1.56, F129 1.58, F131 1.67, O125 1.73", "F128": "Ti98 1.77"}, "bader_charges_e": {"Ti98": 2.4, "O125": -1.19, "S127": 2.59, "F128": -0.61, "sum over the atoms from the gas": -0.05}, "gap_eV": {"r²SCAN+rVV10": 2.26, "HSE06-D3(BJ)": 3.42}, "dipole_e_Å": -0.76, "other_bonds_since_the_reactants": "O86–Ti98 parted"}]}, "structures": {"about": "Positions in Å of the reacting groups and the atoms that hold them, with the vacuum along +z. The minima and saddles are r²SCAN+rVV10's. The slab is periodic in its plane, so two bonded atoms may be printed a cell apart.", "the path's start": "O86 2.40 1.73 12.86; Ti98 2.41 1.72 14.66; Ti106 3.13 -1.76 15.03; Ti107 5.51 -0.02 15.03; O109 0.50 1.83 14.98; O110 2.88 3.58 14.98; O118 1.93 -0.14 14.97; O119 4.32 1.61 14.96; O125 4.32 -0.89 16.10; S127 3.60 0.02 19.25; F128 3.16 1.26 18.19; F129 4.11 -1.06 20.41; F130 5.05 0.59 19.22; F131 2.97 0.87 20.39", "the path's end": "O86 2.40 1.73 12.85; Ti98 2.41 1.72 15.07; Ti106 3.03 -1.83 14.83; Ti107 5.61 0.05 14.90; O109 0.46 1.83 14.93; O110 2.89 3.61 14.93; O118 1.92 -0.17 14.86; O119 4.36 1.62 14.89; O125 4.26 -0.85 16.12; S127 3.97 -1.01 17.82; F128 2.46 1.61 16.84; F129 5.10 -2.11 17.86; F130 4.82 0.28 18.06; F131 3.88 -1.17 19.48"}, "notes_on_the_results": {"doubts": ["Binding on this face swings with the number of layers. On the bare slab, split water is bound about 0.1 eV (8%) more strongly than the mean for six and seven layers, and NH₃ within 2% of it. The slab's highest filled level lies in its lower half, about 0.3 eV inside the upper half's gap."]}, "run_times": ["search for a molecule's low forms with the learned potential OrbMol-v2 (5 atoms): 15 s on 8 vCPUs (AMD EPYC).", "search for the step's paths with the learned potential PET-MAD and D3(BJ) (131 atoms): 3,601 s on 16 vCPUs (Intel Xeon).", "r²SCAN+rVV10 relaxation, with the learned potential PET-MAD choosing the steps, 9 runs (126 to 131 atoms): 59 to 224 s each on 16 vCPUs (AMD EPYC, AMD EPYC 9755, Intel Xeon).", "r²SCAN+rVV10 single point, with a search for lower electronic states, 11 runs (126 to 131 atoms): 65 to 891 s each on 16 vCPUs (AMD EPYC, AMD EPYC 9755, Intel Xeon).", "r²SCAN+rVV10 relaxation of a molecule in the DFT code, with the learned potential PET-MAD choosing the steps (5 atoms): 18 s on 8 vCPUs (AMD EPYC).", "r²SCAN+rVV10 single point of a molecule in the DFT code, with a search for lower electronic states (5 atoms): 20 s on 8 vCPUs (AMD EPYC).", "r²SCAN+rVV10 search for saddles and their ends in the DFT code, with the learned potential PET-MAD choosing the steps (131 atoms): 1,392 s on 16 vCPUs (Intel Xeon).", "search for the lowest product with the learned potential PET-MAD and D3(BJ) (131 atoms): 592 s on 16 vCPUs (AMD EPYC).", "rev-vdW-DF2 single point of a molecule in the DFT code, with a search for lower electronic states (5 atoms): 12 s on 8 vCPUs (AMD EPYC).", "RPBE single point of a molecule in the DFT code, with a search for lower electronic states (5 atoms): 6 s on 8 vCPUs (AMD EPYC).", "HSE06-D3(BJ) single point of a molecule in the DFT code, with a search for lower electronic states (5 atoms): 25 s on 8 vCPUs (AMD EPYC).", "ωB97M-V single point of a molecule in the DFT code, with a search for lower electronic states (5 atoms): 76 s on 8 vCPUs (AMD EPYC).", "rev-vdW-DF2 single point, with a search for lower electronic states, 2 runs (126 to 131 atoms): 56 to 105 s each on 16 vCPUs (AMD EPYC, AMD EPYC 9755).", "RPBE single point, with a search for lower electronic states, 2 runs (126 to 131 atoms): 35 to 63 s each on 16 vCPUs (AMD EPYC, AMD EPYC 9755).", "HSE06-D3(BJ) single point, with a search for lower electronic states, 2 runs (126 to 131 atoms): 18 to 26 s each on one H100.", "ωB97M-V single point, with a search for lower electronic states, 2 runs (126 to 131 atoms): 40 to 47 s each on one H100.", "rev-vdW-DF2 single points on 2 structures in the DFT code, with a search for lower electronic states (131 atoms): 88 s on 16 vCPUs (AMD EPYC).", "RPBE single points on 2 structures in the DFT code, with a search for lower electronic states (131 atoms): 219 s on 16 vCPUs (Intel Xeon).", "HSE06-D3(BJ) single points on 2 structures in the DFT code, with a search for lower electronic states (131 atoms): 45 s on one H100.", "ωB97M-V single points on 2 structures in the DFT code, with a search for lower electronic states (131 atoms): 71 s on one H100.", "r²SCAN+rVV10 force constants by finite differences in the DFT code, 3 runs (126 to 131 atoms): 490 to 2,485 s each on 16 vCPUs (AMD EPYC, Intel Xeon).", "r²SCAN+rVV10 force constants by finite differences in the DFT code (5 atoms): 120 s on 8 vCPUs (AMD EPYC)."]}